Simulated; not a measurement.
{"formula": "Ni2MnSi", "space_group": "Fm-3m", "property": "orbital make-up of the electronic states", "method": {"name": "r²SCAN, with Löwdin's projections of the states", "program": "our DFT code", "known_error": "In our tests on 61 crystals, our DFT code and VASP agreed within 0.05 eV on a centre and 1 point on a share nine times in ten, but another choice of orbitals often changes a share by 10 to 60% of itself, and typically moves a centre by 0.1 eV, or by 0.3 for an early metal's d and 0.7 for a metal's p."}, "notes": ["Our DFT code projects the states on free atoms' orbitals, made orthogonal by Löwdin's method, and our own script averages over energy, so counts and shares are approximate.", "A shell's centre is the mean energy of the middle 80% of its filled states, over all its element's atoms, and its marks are the means around their 10% and 90% points. Its count includes its share of the bonds, so a formally empty shell has one too.", "Energies are from the Fermi level, and states are counted down to −12 eV, or −17 for Si 3p. A shell may have gaps between its marks, so its centre is a mean and needn't be a level. Weight in a distant band can pull a mark far out, and the centre too.", "Densities of states are of both spins, and are converged to about 5%, except beside narrow peaks and in dips. Those at the Fermi level are averaged over about 0.1 eV, so beside a steep edge they take in its tail.", "The rest of the states lies in shells that aren't named, such as most elements' outer s, or in no orbital, as between the atoms. Most metals' empty p shells aren't projected on, so their neighbours' counts and shares take in part of that weight.", "The remaining notes are on the crystal's structure and ground state.", "r²SCAN can give a metal moments that are too large, or that the real one lacks, and can choose the wrong order."], "structure": {"cell": {"a": 5.663}, "sites": [["Ni", "8c", 0.25, 0.25, 0.25], ["Mn", "4a", 0, 0, 0], ["Si", "4b", 0.5, 0.5, 0.5]], "relaxed_in": "r²SCAN", "starting_structure": "a calculated one from the Open Quantum Materials Database"}, "values": {"filled_shells": {"Ni 3d": {"electrons_per_atom": 8.9, "centre_eV": -2.54, "lower_mark_eV": -4.5, "upper_mark_eV": -1.0}, "Mn 3d": {"electrons_per_atom": 5.7, "centre_eV": -3.14, "lower_mark_eV": -5.4, "upper_mark_eV": -1.3}, "Si 3p": {"electrons_per_atom": 3.3, "centre_eV": -4.9, "lower_mark_eV": -7.1, "upper_mark_eV": -1.4}}, "states_at_the_fermi_level_per_eV_per_atom": 0.5, "mean_states_per_eV_per_atom_in_ranges_from_the_fermi_level": {"−1.5 to 0 eV": 0.67, "−0.3 to 0 eV": 0.58, "0 to 0.3 eV": 0.51, "0 to 1.5 eV": 0.42}, "shares_at_the_fermi_level_percent": {"Ni 3d": 54, "Si 3p": 18, "Mn 3d": 16, "the rest": 12}, "states_at_the_fermi_level_per_eV_per_atom_of_its_element": {"Ni 3d": 0.54, "Mn 3d": 0.33, "Si 3p": 0.36}}, "ground_state": {"method": "r²SCAN", "program": "our DFT code", "energy_above_hull_meV_per_atom": 74, "magnetic_order": "ferromagnetic"}, "notes_on_the_results": {"notes": ["Within 1.5 eV of the Fermi level the density of states, per eV and atom and averaged over about 0.1 eV, is highest (1.83) at the lower end of that range. Within 1.5 eV of the Fermi level it is lowest (0.32) at +0.85 eV."]}, "run_times": {"this_property": ["Our DFT code, r²SCAN single point with density of states (4 atoms, 11×11×11 k-mesh, 20×20×20 k-mesh for the density of states, spin-polarised): 27 s on 4 vCPUs (AMD EPYC)."]}}